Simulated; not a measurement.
{"formula": "In2Se2.778O0.222", "space_group": "P6_1", "property": "random alloy", "of": {"alloy": "In2(Se1-xOx)3", "x": 0.074}, "method": {"name": "r²SCAN+rVV10 on a special quasirandom cell of 90 atoms, at 0 K and without the entropy of mixing; the gap is HSE06's without spin–orbit coupling, self-consistent on one k-point, plus what a dense mesh adds in the end members, and with degenerate band edges averaged", "program": "The DFT code, and icet 4.0 for the arrangement", "known_error": "In our tests on 150 semiconductors to which it gave 1 to 4 eV, HSE06 missed the measured gap by 0.3 eV on average, and was up to about 1 eV too narrow in ionic ones."}, "notes": ["In our tests two codes' mixing energies differed by up to 1.3 meV per atom, which here would be 0.03 eV in the interaction parameter.", "The cell holds only 4 O atoms, so it is a rough stand-in for a random alloy.", "The distances are means over each shared site's 3 nearest atoms.", "O could take 3 kinds of site, and which it prefers wasn't sought.", "The formation energy is relative to fcc In, trigonal Se and O₂ molecules."], "values": {"band_gap_eV": 1.81, "band_gap_with_spin_orbit_eV": 1.75, "gap_type": "direct", "valence_top_at": "Γ", "conduction_bottom_at": "Γ", "bowing_at_this_x_eV": null, "end_members_gaps_in_this_structure_eV": {"In2Se3": 1.95}, "mixing_energy_meV_per_atom": 14.4, "interaction_parameter_eV_per_shared_site": 0.35, "formation_energy_eV_per_atom": -0.723, "density_g_per_cm3": 5.39, "volume_Å3_per_atom": 27.9, "volume_above_vegards_law_percent": -0.2, "mean_nearest_neighbour_distances_Å": {"In–Se": 2.67, "In–O": 2.14}}, "structure": {"cell": {"a": 7.136, "c": 18.983}, "sites": [["In", "6a", 0.0077, 0.3125, 0], ["In", "6a", 0.0187, 0.6727, 0.1399], [{"Se": 0.926, "O": 0.074}, "6a", 0.032, 0.6684, 0.3517], [{"Se": 0.926, "O": 0.074}, "6a", 0.0316, 0.6858, 0.0046], [{"Se": 0.926, "O": 0.074}, "6a", 0.0685, 0.3444, 0.1465]], "relaxed_in": "r²SCAN+rVV10", "starting_structure": "one between the relaxed In2Se3 and In2O3, both begun in the structure of In2Se3, which is a measured one from the Crystallography Open Database"}, "ground_state": {"method": "r²SCAN+rVV10", "program": "dft", "energy_above_hull_meV_per_atom": 43}, "notes_on_the_results": {"notes": ["The gap with spin–orbit coupling is HSE06's, less the 0.06 eV that the coupling takes from r²SCAN+rVV10's gap in this cell.", "The bowing has no value, since the end members' structures differ too much. Taken as they stand, the gaps would give 3.16 eV.", "That figure is of the gap at Γ, which is 1.95 eV in In2Se3 and 2.92 in In2O3.", "In the form that it relaxes to, In2O3 has a gap of 2.86 eV.", "In2O3 keeps this space group, but differs much from In2Se3 in its atoms' places or its cell's shape, and the mixing energy and Vegard's law are taken from that form.", "Among measured and predicted phases the hull is of In2Se3 (I4_1/amd) and In2O3 (Ia-3), and lies 29 meV per atom below those end members.", "The structure is the supercell's average, in In2Se3's symmetry, and the atoms lie up to 0.87 Å from its sites. A learned potential took the relaxation's first steps, and DFT finished it."]}, "run_times": {"this_property": ["r²SCAN+rVV10 single point, 2 runs (30 atoms): 20 s (54 k-points) and 23 s (32 k-points, spin-polarised) on 16 vCPUs (AMD EPYC).", "r²SCAN+rVV10 relaxation (30 atoms, 32 k-points, 5 steps): 28 s on 16 vCPUs (AMD EPYC).", "r²SCAN+rVV10 single point with band energies, 2 runs (30 atoms, 32 k-points): 17 s (bands at 3 k-points) and 31 s (bands at 30 k-points) on 16 vCPUs (AMD EPYC).", "The learned potential PET-MAD, first guess at the structure, which DFT may not use (30 atoms): 13 s on 4 vCPUs (AMD EPYC).", "r²SCAN+rVV10 single point, 3 runs (30 atoms): from 12 s (50 k-points, spin-polarised) to 14 s (32 k-points, spin-polarised) on 16 vCPUs (AMD EPYC), summing to 39 s.", "r²SCAN+rVV10 single point, 2 runs (30 atoms, 24 k-points): 41 to 84 s each on 4 vCPUs (AMD EPYC).", "r²SCAN+rVV10 relaxation, 4 runs: from 10 s (30 atoms, 32 k-points, 2 steps) to 4.1 min (90 atoms, 2×2×2 k-mesh, 7 steps) on 16 vCPUs (AMD EPYC), summing to 4.9 min.", "r²SCAN+rVV10 single point with band energies, 3 runs: from 14 s (30 atoms, 32 k-points, bands at 17 k-points) to 30 s (90 atoms, 1 k-point, bands at 1 k-point) on 16 vCPUs (AMD EPYC), summing to 74 s.", "r²SCAN+rVV10 single point with band energies, 2 runs (30 atoms, 3 k-points, bands at 2 k-points): 17 to 31 s each on 4 vCPUs (AMD EPYC).", "The learned potential PET-MAD, relaxations of the shaken end members, with the choice of their supercell (90 atoms): 72 s on 4 vCPUs (AMD EPYC).", "HSE06 single point with band energies (30 atoms, 18 k-points, bands at 2 k-points): 1.7 min on 32 vCPUs (AMD EPYC).", "HSE06 single point with band energies, 3 runs (30 atoms, bands at 2 k-points): from 63 s to 2.6 min (both of those: 3 k-points) on 16 vCPUs (AMD EPYC), summing to 5.0 min.", "icet and the learned potential PET-MAD, search for a special quasirandom structure, and its relaxation to start DFT from (90 atoms): 97 s on 4 vCPUs (AMD EPYC).", "r²SCAN+rVV10+SOC single point with band energies, 3 runs: from 14 s (30 atoms, 3 k-points, bands at 2 k-points) to 2.1 min (90 atoms, 1 k-point, bands at 1 k-point) on 16 vCPUs (AMD EPYC), summing to 2.9 min.", "HSE06 single point with unfolded bands (90 atoms, 1 k-point, bands at 1 k-point): 28 min on 32 vCPUs (AMD EPYC).", "Together these used 21 vCPU-hours.", "Its runs, timed or not, include those on its pure end members."]}}